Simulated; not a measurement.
{"material": "amorphous Hf₅₆Ta₃₄Ba₁₀ oxide", "nominal_atomic_percent": {"Ba": 3.26, "Hf": 18.24, "O": 67.43, "Ta": 11.07}, "how_its_cells_were_made": "The learned potential PET-MAD-S 1.6 cooled 6 melts of about 100 atoms (starting temperature 4400 to 4500 K) at 97 to 99 K/ps, with its pressure corrected to DFT's, to 45% of their starting temperature, and then to 300 K in a few ps. VASP, in r²SCAN+rVV10 without spin, then relaxed each glass's atoms and volume at 0 K. Springs kept the hot anions from pairing. So fast a quench leaves more disorder than a real glass has, and the composition may really crystallise or unmix.", "cell": "Number 2 of 6. One cell's values scatter about the glass's.", "atoms_in_the_cell": {"Ba": 4, "Hf": 18, "O": 65, "Ta": 10}, "structure": {"method": "A learned potential's quench, last relaxed in r²SCAN+rVV10 by our DFT code.", "cubic_cell_side_angstrom": 10.924, "positions_angstrom": {"Ba": [[6.74, 3.31, 8.08], [4.28, 0.12, 8.13], [4.65, 5.51, 2.84], [1.96, 7.47, 8.88]], "Hf": [[5.23, 8.45, 6.08], [8.5, 0.91, 2.63], [8.99, 0.57, 9.08], [2.21, 10.65, 4.74], [5.14, 10.02, 2.96], [1.4, 5.22, 0.93], [9.94, 9.19, 4.32], [7.13, 0.26, 5.86], [4.94, 2.4, 4.53], [10.03, 1.33, 5.85], [3.09, 1.52, 1.99], [3.37, 3.07, 9.75], [2.3, 2.92, 6.61], [8.38, 8.6, 7.59], [0.48, 2.92, 3.31], [10.34, 5.88, 6.66], [1.82, 8.34, 1.93], [6.34, 0.85, 0.24]], "O": [[0.54, 8.93, 0.26], [6.83, 10.85, 2.18], [2.75, 6.74, 1.17], [1.02, 8.69, 4.0], [1.33, 6.92, 6.32], [5.16, 5.19, 8.42], [7.07, 1.01, 9.17], [8.4, 0.13, 0.3], [2.72, 4.78, 10.37], [1.62, 1.33, 3.43], [5.11, 2.31, 10.46], [9.07, 9.46, 9.35], [6.72, 7.24, 6.84], [10.49, 4.44, 2.03], [8.86, 10.69, 7.12], [7.69, 2.39, 1.24], [6.56, 9.73, 7.2], [4.48, 8.07, 8.02], [3.05, 9.03, 0.04], [4.55, 2.76, 2.57], [10.72, 0.26, 10.38], [1.93, 10.51, 1.69], [0.23, 6.22, 10.4], [5.49, 1.3, 6.18], [10.58, 5.72, 4.57], [0.22, 10.68, 5.3], [0.75, 4.49, 7.37], [5.52, 8.3, 1.94], [3.95, 2.88, 7.88], [9.42, 8.14, 5.94], [2.27, 6.16, 3.65], [2.51, 0.99, 6.23], [5.24, 6.99, 10.45], [8.2, 4.81, 3.24], [10.27, 1.8, 7.83], [8.72, 10.85, 4.52], [1.99, 3.49, 2.0], [9.0, 7.75, 0.44], [8.74, 4.69, 6.03], [0.22, 3.65, 10.69], [3.33, 8.86, 3.31], [3.97, 0.56, 3.83], [4.56, 0.1, 1.24], [10.23, 1.93, 1.8], [10.03, 7.25, 8.2], [1.63, 2.57, 8.7], [2.54, 1.46, 10.87], [8.89, 7.71, 3.38], [6.98, 1.83, 3.97], [9.73, 10.03, 2.3], [9.14, 2.58, 9.85], [3.27, 9.26, 5.88], [0.54, 2.74, 5.4], [9.45, 2.4, 4.04], [7.66, 7.14, 9.14], [9.5, 4.85, 8.55], [4.32, 6.92, 5.17], [5.88, 9.89, 10.25], [8.62, 5.04, 0.19], [2.01, 10.16, 8.93], [3.38, 3.52, 5.11], [0.29, 6.87, 2.04], [6.08, 9.7, 4.71], [6.11, 4.04, 5.01], [8.13, 2.11, 6.22]], "Ta": [[10.82, 3.38, 8.83], [9.35, 6.39, 9.95], [9.73, 6.1, 3.02], [1.6, 10.67, 10.64], [2.46, 7.43, 4.9], [9.32, 3.29, 0.71], [4.87, 8.66, 0.24], [5.81, 6.82, 8.59], [7.91, 3.62, 4.72], [9.62, 9.52, 0.42]]}}, "density": {"method": "The volume that VASP's r²SCAN+rVV10 gave after the learned potential's quench.", "known_error": "It was 4% from the measured density (root mean square) in 45 oxide glasses and dense films.", "g_per_cm3": 8.42}, "thermal_conductivity": {"method": "Calculated by the harmonic theory of Allen and Feldman, in r²SCAN+rVV10 without spin, by our plane-wave PAW DFT code. That relaxed the cell's atoms again at its volume, to 0.003 eV/Å, and found its force constants by perturbation theory, at 500 eV and Γ. They were interpolated to 4×4×4 wavevectors, with the long-ranged forces of the Born charges. A mode's diffusivity sums its couplings to the others by the heat flux, and we gave that sum's delta function a Gaussian's standard deviation of 1.1 meV, which is four spacings of the lower half of the modes. The modes have Bose–Einstein statistics, and the structure is frozen at every temperature. Anharmonicity, the long free paths of sound waves, any electrons' heat and a film's interfaces are left out.", "known_error": "It usually reads low, and it failed its check on films. For about 55 bulk oxide glasses at room temperature, it gave a median 0.8 of the measured value, and 0.65 to 1.1 for eight in ten. About a quarter of those were measured as diffusivities, which we multiplied by our own heat capacities. For 19 oxide and nitride films the median was 0.8 too, but that range was 0.5 to 1.6, and it predicted the changes between one laboratory's films no better than assuming none. In–Zn and In–Ga–Zn oxides read 0.45 to 0.75, and no oxide of Hf or Zr could be checked. Other temperatures are nearly unchecked, and the cold values can be much lower still, as Si₃N₄'s was at 100 K.", "cautions": ["Some of these results are doubtful; see the notes after them."], "at_300_k_w_per_m_k": 0.7, "along_x_y_and_z_at_300_k_w_per_m_k": [0.696, 0.663, 0.742], "by_temperature_w_per_m_k": {"100 K": 0.351, "150 K": 0.475, "200 K": 0.573, "250 K": 0.646, "300 K": 0.7, "400 K": 0.769, "500 K": 0.809, "600 K": 0.832}, "notes_on_the_results": {"cautions": ["In this cell, some interpolated modes away from Γ are imaginary, and are left out."]}}, "dielectric_response": {"method": "Perturbation theory in r²SCAN+rVV10 by our DFT code, on a shifted 2×2×2 mesh, with the ions' part from the harmonic modes at Γ. One soft mode can dominate that part in a cell.", "known_error": "These weren't themselves checked against measurements. In 356 oxide cells both constants were a median 2% above those of a method in VASP, whose static constant erred by about 25% against measured oxides. That one was 1.6 to 1.8 times too high for five of nine films with much La or Zr, and only 0.4 to 0.6 of the four highest measured constants, those of Nb₂O₅, SrTa₂O₆, LaLuO₃ and a bismuth borate.", "electronic_dielectric_constant": 4.16, "static_dielectric_constant": 17.8, "mean_born_charges_e": {"Ba": 2.89, "Hf": 5.0, "O": -2.4, "Ta": 5.46}}, "run_times": ["r²SCAN+rVV10 relaxation, perturbation theory with a field and Allen–Feldman sums in our DFT code (97 atoms): 743 s on 16 vCPUs (AMD EPYC)."]}